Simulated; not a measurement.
{"formula": "Sc6PTe3Se2", "space_group": "C2/m", "property": "Bader charges", "method": {"name": "r²SCAN, with Bader's analysis of the density", "program": "our DFT code", "known_error": "In our tests on over 100 crystals, our DFT code's and VASP's mean charges of an element differed by 0.01 e in the median, and by about 0.3 e at most, in perchlorates, where our DFT code's match a calculation with all the electrons."}, "notes": ["A Bader charge is not an oxidation state: in a salt it's usually smaller, and in an alloy it also counts how the atoms share the space.", "Our own script averages the atoms' charges, and gives any maximum of the density on a bond between two like atoms of a non-metal or metalloid to those atoms.", "Electrons between the atoms, as in an electride, count as an atom's unless the density has a maximum there.", "The values leave out spin–orbit coupling."], "structure": {"cell": {"a": 6.878, "b": 11.934, "c": 6.998, "beta": 109.08}, "sites": [["Sc", "4i", 0.2371, 0, 0.7867], ["Sc", "8j", 0.2237, 0.1545, 0.2094], ["P", "2a", 0, 0, 0], ["Te", "2d", 0, 0.5, 0.5], ["Te", "4h", 0, 0.1721, 0.5], ["Se", "4g", 0, 0.3342, 0]], "relaxed_in": "r²SCAN", "starting_structure": "a calculated one from the Alexandria database"}, "values": {"mean_charges_e": {"Sc": 1.57, "P": -2.31, "Te": -1.34, "Se": -1.54}, "mean_basin_volumes_Å3": {"Sc": 11.9, "P": 29.0, "Te": 36.9, "Se": 30.2}}, "ground_state": {"method": "r²SCAN", "program": "our DFT code", "energy_above_hull_meV_per_atom": 20, "magnetic_order": "none"}, "run_times": {"this_property": ["Our DFT code, r²SCAN single point with Bader charges (12 atoms, 7×7×7 k-mesh): 20 s on 16 vCPUs (AMD EPYC)."]}}